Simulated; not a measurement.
{"formula": "Ni2MnIrO8", "space_group": "Cmmm", "property": "plasma frequency and Fermi velocity", "method": {"name": "r²SCAN+U (U = 2.4 eV on Ni and 1.7 eV on Mn)", "program": "The DFT code and BoltzTraP2 26.3.1", "known_error": "In our tests on 28 metals, its plasma frequencies missed the measured ones by 13% in the median and were mostly too high, most of all in the magnets Fe and FeSn, at 1.7 and 2.6 times the measured."}, "notes": ["BoltzTraP2 interpolated the bands from 737 irreducible k-points. The sums over the Fermi surface are at 300 K, without spin–orbit coupling. The plasma frequency is Drude's, unscreened. All electrons are taken to have one mean free path λ, which isn't calculated. Correlations that make electrons heavier are left out.", "These figures depend on the U, and this method can leave a real Mott insulator metallic.", "These are the figures of the magnetic order that is given, and can change much with that order.", "The remaining notes are on the crystal's structure and ground state.", "r²SCAN+U can choose the wrong magnetic order, or give one to a crystal that really has none."], "caution": "The crystal's structure or ground state is in some doubt; see the notes after the results.", "structure": {"cell": {"a": 6.232, "b": 6.453, "c": 5.949}, "sites": [["Ni", "4k", 0, 0, 0.2443], ["Mn", "2b", 0.5, 0, 0], ["Ir", "2c", 0.5, 0, 0.5], ["O", "4g", 0.2068, 0, 0], ["O", "4h", 0.2052, 0, 0.5], ["O", "8n", 0, 0.3114, 0.2464]], "relaxed_in": "r²SCAN+U (U = 2.4 eV on Ni and 1.7 eV on Mn)", "starting_structure": "a calculated one from the Alexandria database"}, "values": {"plasma_frequency_eV": 2.15, "rms_fermi_velocity_1e5_m_per_s": 2.37, "resistivity_times_mean_free_path_1e-16_ohm_m2": 28.7, "lowest_plasma_frequency_eV": 1.8, "highest_plasma_frequency_eV": 2.56, "resistivity_times_mean_free_path_along_best_axis_1e-16_ohm_m2": 22.7, "resistivity_times_mean_free_path_along_worst_axis_1e-16_ohm_m2": 39.0, "spin_polarisation_of_current_percent": 17}, "ground_state": {"method": "r²SCAN+U", "program": "dft", "energy_above_hull_meV_per_atom": 98, "magnetic_order": "ferrimagnetic"}, "notes_on_the_results": {"notes": ["The plasma frequency is 2.56 eV along a, 2.01 along b and 1.80 along c, with a root mean square of 2.15.", "The resistivity times λ is 22.7 × 10⁻¹⁶ Ω m² along a, 28.8 along b and 39.0 along c, with a harmonic mean of 28.7.", "The mean plasma frequency is 1.64 eV for the majority spin and 1.38 eV for the minority spin, which add in squares. In these sums the two spins have 0.10 and 0.21 states per eV and atom, with root-mean-square velocities of 3.13 and 1.87 × 10⁵ m/s. With one relaxation time, the current's spin polarisation is 17%, in favour of the majority spin.", "The remaining notes are on the crystal's structure and ground state.", "Against the structure on which the magnetic orders were first compared, the lowest one's relaxation shifts atoms by up to 0.06 Å.", "The crystal comes out as a metal with its U, which suits insulators: a U favours moments, and an order of charges or orbitals that would open a gap can be missed."]}, "run_times": {"this_property": ["r²SCAN+U single point with band energies, 6 runs (12 atoms, 768 k-points, spin-polarised): from 19 s (bands at 123 k-points) to 35 s (bands at 320 k-points) on 16 vCPUs (AMD EPYC), summing to 2.7 min.", "BoltzTraP2, band interpolation and Boltzmann transport, 3 runs (12 atoms, 10 bands): from 5 s (123 irreducible k-points) to 10 s (737 irreducible k-points) on 4 vCPUs (AMD EPYC), summing to 21 s.", "Together these used 44 vCPU-minutes."]}}